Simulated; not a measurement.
{"formula": "Ba2MnIrO6", "space_group": "Fm-3m", "property": "magnetocrystalline anisotropy and orbital moments", "method": {"name": "r²SCAN with spin–orbit coupling, by second variation with a local stand-in for r²SCAN's exchange–correlation kernel in the spins' response", "program": "dft", "known_error": "On insulators with first-row d³ or high-spin d⁵ ions in our tests, it missed the measured anisotropy by up to 0.35 meV per magnetic atom."}, "notes": ["The finest k-mesh has 343 points, with 84 empty bands and a smearing of 0.1 eV.", "In the calculated order, spins are opposed in all of the Ir–Mn pairs at 4.08 Å and in none of the Ir–Ir pairs at 5.77 Å. The real crystal's pattern can be another.", "The remaining notes are on the crystal's structure and ground state.", "With spin–orbit coupling a gap in r²SCAN+U is usually too narrow, so it needn't be nearer the real one than the gap without.", "The magnetic orders were compared without spin–orbit coupling, which is strong on Ir, and can change which is lowest.", "r²SCAN+U can choose the wrong magnetic order, or give one to a crystal that really has none."], "caution": "Some of these results are doubtful; see the notes after them.", "structure": {"cell": {"a": 8.161}, "sites": [["Ba", "8c", 0.25, 0.25, 0.25], ["Mn", "4a", 0, 0, 0], ["Ir", "4b", 0.5, 0.5, 0.5], ["O", "24e", 0.2622, 0, 0]], "relaxed_in": "r²SCAN+U (U = 1.7 eV on Mn)", "starting_structure": "a calculated one from the Alexandria database"}, "values": {"anisotropy_constant_MJ_per_m3": null}, "ground_state": {"method": "r²SCAN+U", "program": "dft", "energy_above_hull_meV_per_atom": 21, "magnetic_order": "ferrimagnetic"}, "notes_on_the_results": {"notes": ["None of the figures below is given as a value, since r²SCAN loses the gap that the crystal has in its ground state.", "Spin–orbit coupling is added to the collinear state by second variation. In r²SCAN the spin moments within atomic spheres are Mn 3.99, Ir −0.99, O −0.14 μB. This calculation leaves out the U, so its moments and gap differ from the ground state's. The net spin moment gives μ₀M = 0.17 T.", "Orbital moments within atomic spheres, in second variation, with the spins along a, and positive where parallel to the atom's spin: Mn 0.039; Ir 0.057; O 0.013 μB.", "The remaining notes are on the crystal's structure and ground state.", "The crystal has moments on Ir, which has no U, and in our tests on such compounds so narrow a gap in r²SCAN+U was typically a seventh of HSE06's."]}, "run_times": {"this_property": ["r²SCAN single point with force-theorem magnetic anisotropy, 2 runs (10 atoms, spin-polarised): 20 s (5×5×5 k-mesh) and 33 s (7×7×7 k-mesh) on 4 vCPUs (AMD EPYC)."]}}